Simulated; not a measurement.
{"formula": "Sr3ZnPtO6", "space_group": "R-3c", "property": "infrared spectrum", "method": {"name": "r²SCAN, from the harmonic vibrations at Γ and the Born charges", "program": "dft", "known_error": "In our tests of r²SCAN on 200 measured infrared and Raman lines of 41 crystals, half of the frequencies were within 1.6% and nine in ten within 7%, soft ones worst, but no intensity was compared with a measurement."}, "notes": ["By symmetry, the optical modes are 4A1g + 10Eg, seen in Raman spectra alone; 6A2u + 11Eu, seen in infrared spectra alone; and 5A1u + 6A2g, seen in neither.", "The lines are at their harmonic, transverse frequencies. Stability away from Γ wasn't calculated. Only some are described one by one, mostly the strongest. Intensities are areas, averaged over directions and for a mole of the formula as it's written. A relative one has the largest as 100, and is null where symmetry forbids the line. Brackets give the direction of the field that is absorbed. Only the main shares of the kinetic energy are given. A line with no motion named may still stretch bonds.", "The values leave out spin–orbit coupling.", "The remaining notes are on the crystal's structure and ground state.", "In our tests on compounds of Rh, Ir, Pd, Pt or Au with oxygen or a halogen, the gap in r²SCAN was typically 30 to 50% narrower than HSE06's, which may itself be too wide."], "caution": "Some of these results are doubtful; see the notes after them.", "values": {"infrared_active_lines": 17, "strongest_line_cm-1": 574, "its_intensity_km_per_mol": 1473, "total_intensity_km_per_mol": 6033, "highest_polar_longitudinal_frequency_cm-1": 647, "lines": [{"frequency_cm-1": 106, "symmetry": "Eg", "relative_intensity": null, "raman_active": true, "kinetic_energy": "Zn 59%, Sr 37%"}, {"frequency_cm-1": 168, "symmetry": "Eu (⊥ c)", "relative_intensity": 30, "raman_active": false, "kinetic_energy": "Sr 60%, Pt 18%, Zn 17%"}, {"frequency_cm-1": 224, "symmetry": "A2u (∥ c)", "relative_intensity": 41, "raman_active": false, "kinetic_energy": "Zn 69%, Pt 16%"}, {"frequency_cm-1": 317, "symmetry": "Eu (⊥ c)", "relative_intensity": 42, "raman_active": false, "kinetic_energy": "O 90%"}, {"frequency_cm-1": 373, "symmetry": "A2u (∥ c)", "relative_intensity": 30, "raman_active": false, "kinetic_energy": "O 85%, Pt 15%"}, {"frequency_cm-1": 381, "symmetry": "Eu (⊥ c)", "relative_intensity": 23, "raman_active": false, "kinetic_energy": "O 92%"}, {"frequency_cm-1": 531, "symmetry": "A2u (∥ c)", "relative_intensity": 83, "raman_active": false, "kinetic_energy": "O 85%", "motion": "stretches Pt–O"}, {"frequency_cm-1": 537, "symmetry": "Eu (⊥ c)", "relative_intensity": 21, "raman_active": false, "kinetic_energy": "O 88%", "motion": "stretches Pt–O"}, {"frequency_cm-1": 574, "symmetry": "Eu (⊥ c)", "relative_intensity": 100, "raman_active": false, "kinetic_energy": "O 90%", "motion": "stretches Pt–O"}, {"frequency_cm-1": 634, "symmetry": "A1g", "relative_intensity": null, "raman_active": true, "kinetic_energy": "O 100%", "motion": "stretches Pt–O"}], "all_absorbing_lines_cm-1": [117, 119, 124, 128, 132, 168, 183, 224, 277, 279, 317, 370, 373, 381, 531, 537, 574], "their_relative_intensities": [2, 5, 7, 7, 1, 30, 17, 41, 0, 1, 42, 0, 30, 23, 83, 21, 100]}, "structure": {"cell": {"a": 9.6, "c": 11.244}, "sites": [["Sr", "18e", 0.3642, 0, 0.25], ["Zn", "6a", 0, 0, 0.25], ["Pt", "6b", 0, 0, 0], ["O", "36f", 0.0203, 0.1728, 0.3861]], "relaxed_in": "r²SCAN", "starting_structure": "a measured one from the Crystallography Open Database"}, "ground_state": {"method": "r²SCAN", "program": "dft", "energy_above_hull_meV_per_atom": 0, "magnetic_order": "none"}, "notes_on_the_results": {"notes": ["The second strongest line, at 531 cm⁻¹, is 83% as strong as the strongest, so a small error could make them change places.", "The Born charges, as means over directions and each element's atoms, are 2.64 for Sr, 2.12 for Zn, 2.14 for Pt and −2.03 for O."]}, "run_times": {"this_property": ["r²SCAN DFPT Γ-point phonons, permittivity and Born charges with their ground state (22 atoms, 32 k-points, 144-point k-mesh for the field's response in a reduced basis): 10 min on 16 vCPUs (Intel Xeon)."]}}